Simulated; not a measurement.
{"formula": "Rb4Hg3F10", "space_group": "I4/mmm", "property": "spin–orbit splittings at the band edges", "method": {"name": "r²SCAN with spin–orbit coupling", "program": "dft", "known_error": "In our tests on 11 semiconductors with no atom heavier than tellurium, r²SCAN's split-off energies were typically 5% under the measured ones (in Carrier and Wei, arXiv:cond-mat/0403409), while its gaps are usually too narrow, and its spin splittings have had only one test against measurement (Sakano et al., arXiv:1205.3005)."}, "notes": ["The bands, and so the gap, were made self-consistent with spin–orbit coupling, with no atom moved.", "The crystal has an inversion, which with time reversal keeps every level twofold, so no band's spins are split.", "Coordinates of k are in the reciprocal axes of the conventional cell.", "The remaining notes are on the crystal's structure and ground state.", "The gap of a halide in r²SCAN is typically 25 to 35% too narrow, by our tests.", "With spin–orbit coupling a gap in r²SCAN is usually too narrow, so it needn't be nearer the real one than the gap without."], "structure": {"cell": {"a": 4.559, "c": 31.697}, "sites": [["Rb", "4e", 0, 0, 0.2989], ["Rb", "4e", 0, 0, 0.4304], ["Hg", "2a", 0, 0, 0], ["Hg", "4e", 0, 0, 0.1431], ["F", "4c", 0, 0.5, 0], ["F", "4e", 0, 0, 0.0714], ["F", "4e", 0, 0, 0.2136], ["F", "8g", 0, 0.5, 0.1397]], "relaxed_in": "r²SCAN", "starting_structure": "a calculated one from the Alexandria database"}, "values": {"r²SCAN_gap_without_the_coupling_eV": 1.5, "r²SCAN_gap_with_the_coupling_eV": 1.39, "valence_top_at": "zone-boundary point k = (0.5, 0.5, 0)", "conduction_bottom_at": "Γ", "valence_spin_splitting_meV": 0, "valence_spin_splitting_coefficient_α_eV_Å": 0, "conduction_spin_splitting_meV": 0, "conduction_spin_splitting_coefficient_α_eV_Å": 0}, "ground_state": {"method": "r²SCAN", "program": "dft", "energy_above_hull_meV_per_atom": 6, "magnetic_order": "none"}, "notes_on_the_results": {"notes": ["Without the coupling, neither edge is a threefold level that lies clear of the other bands, so no split-off energy is given."]}, "run_times": {"this_property": ["r²SCAN+SOC single point with band energies (17 atoms, 25 k-points, with a search for the band edges over many further k-points): 12 s on 16 vCPUs (AMD EPYC)."]}}